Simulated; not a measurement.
{"formula": "Be", "space_group": "P6_3/mmc", "property": "optical response and colour of a metal", "method": {"name": "r²SCAN", "program": "dft", "known_error": "In our tests on 21 metals, its reflectance near 633 nm missed the measured one by 4 percentage points in the median, but by 19 to 28 in copper, TiN and AuAl₂, and in an earlier test by 38 in VN."}, "notes": ["The spectrum is that of independent particles, without local fields or spin–orbit coupling. The free electrons' damping isn't calculated, but taken as 0.1 eV. The transitions between bands are smeared by 0.1 eV, and their lifetimes, which would smooth peaks and dips, are left out.", "A reflectance is a flat surface's at normal incidence, and the colour is that of its mirror reflection in daylight. They and ε are means over polarisations. The film is free-standing and has that mean ε, and the sunlight is AM1.5G. The sphere is far smaller than the wavelength, and a value for a range is a mean over photon energy. The dip is the lowest clear local minimum from 390 to 750 nm, and its place is only rough.", "The lowest plasmon is taken as the first energy at which ε₁ rises through zero with an ε₂ under 2, or under 5 if that zero is sharp."], "caution": "The crystal's structure or ground state is in some doubt; see the notes after the results.", "values": {"unscreened_plasma_energy_of_free_electrons_eV": 5.94, "least_unscreened_plasma_energy_over_polarisations_eV": 4.95, "polarisation_of_plasmon_and_onset": "across c", "lowest_plasmon_eV": null, "interband_onset_eV": null, "reflectance_percent": {"450 nm": 48, "550 nm": 48, "633 nm": 49, "650 nm": 49}, "permittivity_at_633_nm": {"ε1": 4.3, "ε2": 18}, "dip_in_reflectance": {"wavelength_nm": 400, "reflectance_percent": 48}, "interband_ε2": {"0.5 eV": 19, "0.75 eV": 17, "1 eV": 16, "1.25 eV": 17, "1.5 eV": 18, "2 eV": 17, "3 eV": 17, "5 eV": 18}, "colour_CIELAB": {"L*": 75, "a*": 0, "b*": 0, "C*": 0}, "sunlight_absorbed_by_an_opaque_piece_percent": 44, "daylight_through_a_10_nm_film_percent": 25, "width_of_hyperbolic_range_eV": 0.0, "absorption_of_a_small_sphere_in_water_um2_per_um3": {"400 to 700 nm": 12, "700 to 1350 nm": 6.7}, "mean_interband_ε2_from_800_to_2500_nm": 17}, "structure": {"cell": {"a": 2.261, "c": 3.571}, "sites": [["Be", "2c", "1/3", "2/3", 0.25]], "relaxed_in": "r²SCAN", "starting_structure": "a measured one from the Crystallography Open Database"}, "ground_state": {"method": "r²SCAN", "program": "dft", "energy_above_hull_meV_per_atom": 0, "magnetic_order": "none"}, "notes_on_the_results": {"notes": ["The free electrons' plasma energy is 5.94 eV (6.4 across c and 5.0 along c). The plasmon is given for light polarised across c, where the crystal conducts best. That polarisation's ε₁ first rises through zero at 1.57 eV, but with an ε₂ of 19 that is too damped to count as a plasmon. That polarisation has no plasmon up to 15 eV.", "Up to 8 eV, the mean ε₂ of the transitions between bands has a local peak of 19 at 4.8 eV. For light polarised across c, the ε₂ of the transitions between bands is already over 1 at 0.3 eV, the lowest energy that is looked at, so no onset is given.", "The absorption of a small sphere of it in water has no strong, clear peak between 0.5 and 5 eV, but rises to 29 μm² per μm³ by 5 eV. The sphere's plasmon needs ε₁ near −3.5 and a small ε₂.", "From 1.07 eV to 1.57 eV, ε₁ is negative for one polarisation and positive for another, and that is the widest of several such stretches. But to count as hyperbolic it has to be larger in size than ε₂ in both, and no such range is 0.05 eV wide. Within that stretch it comes nearest at 1.27 eV, where ε is −5.0 + 19i across c and 4.8 + 18i along c.", "The remaining notes are on the crystal's structure and ground state.", "Learned potentials relaxed some other structures of this formula and put them higher, and DFT didn't calculate them, so one may still be lower."]}, "run_times": {"this_property": ["r²SCAN single point with independent-particle optics (2 atoms, 4,332 k-points, 7 empty bands): 2.8 min on 4 vCPUs (AMD EPYC)."]}}